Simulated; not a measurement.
{"formula": "Ba4Cu3SnO9", "space_group": "Pm-3n", "property": "magnetic ordering temperature, exchange couplings and magnons", "method": {"name": "r²SCAN linear response, with a classical Monte Carlo", "program": "The DFT code and UppASD 6.0.2", "known_error": "On insulators it came within a fifth of the measured ordering temperature for 10 of 16 in our first test, but within a quarter for only 3 of 11 in a second, where it gave 0.5 to 5 times the measured one."}, "notes": ["These values belong to the calculated collinear order, which may well not be the real one, and another order would have others.", "The spins are turned slightly, with all the electrons free to relax, and the energy is mapped on E = −Σ J e·e over pairs of unit vectors, so a positive J favours parallel spins.", "The response is on a k-mesh of 54 points, with 352 empty bands and a smearing of 0.05 eV.", "The response leaves out the U with which the crystal was relaxed.", "The model leaves out anisotropy, which can hold a collinear order against a small gain.", "The Curie–Weiss temperature is much rougher than an ordering temperature, and can have the wrong sign where couplings compete.", "A coupling's neighbours are the number of such pairs that an atom of its first site has, on average.", "With the same couplings, quantum spins S would have mean-field and Curie–Weiss temperatures (S + 1)/S times as large as these classical ones.", "On Cu, r²SCAN's magnons are probably too high, as Sr₂CuO₂Cl₂'s are by over half.", "The values leave out spin–orbit coupling.", "The remaining notes are on the crystal's structure and ground state.", "In our tests on ten oxides and oxychlorides of divalent Cu, the gap in r²SCAN with a U missed measured ones by 0.4 eV on average, and was from 1.0 too narrow to 0.4 too wide.", "r²SCAN+U can choose the wrong magnetic order, or give one to a crystal that really has none."], "caution": "Some of these results are doubtful; see the notes after them.", "structure": {"cell": {"a": 7.987}, "sites": [["Ba", "8e", 0.25, 0.25, 0.25], ["Cu", "6b", 0, 0.5, 0.5], ["Sn", "2a", 0, 0, 0], ["O", "6c", 0.25, 0, 0.5], ["O", "12f", 0.2591, 0, 0]], "relaxed_in": "r²SCAN+U (U = 3 eV on Cu)", "starting_structure": "a calculated one from the Materials Project"}, "values": {"neel_temperature_K": null, "mean_field_temperature_K": null, "curie_weiss_temperature_K": -288, "model_keeps_the_order": false, "magnon_bandwidth_meV": null, "mean_spins_with_what_they_induce_μB": {"Cu": 0.65}, "chief_couplings": [{"pair": "Cu–Cu", "distance_Å": 3.99, "neighbours": 2, "spins": "opposed", "J_meV": -42.5}, {"pair": "Cu–Cu", "distance_Å": 3.99, "neighbours": 2, "spins": "33% opposed", "J_meV": 4.0}, {"pair": "Cu–Cu", "distance_Å": 5.65, "neighbours": 2.67, "spins": "parallel", "J_meV": -2.2}, {"pair": "Cu–Cu", "distance_Å": 5.65, "neighbours": 5.33, "spins": "opposed", "J_meV": 0.1}, {"pair": "Cu–Cu", "distance_Å": 6.92, "neighbours": 5.33, "spins": "parallel", "J_meV": 0.9}, {"pair": "Cu–Cu", "distance_Å": 6.92, "neighbours": 2.67, "spins": "opposed", "J_meV": -0.1}, {"pair": "Cu–Cu", "distance_Å": 7.99, "neighbours": 6, "spins": "parallel", "J_meV": {"from": -0.3, "to": 3.8}}]}, "ground_state": {"method": "r²SCAN+U", "program": "dft", "energy_above_hull_meV_per_atom": 35, "magnetic_order": "antiferromagnetic"}, "notes_on_the_results": {"notes": ["In this calculation it is an insulator, with a gap of 0.40 eV. That is judged on a k-mesh, between whose points so narrow a gap may close.", "All of one atom's couplings add up to: Cu +94.4 meV. In such a sum each counts as positive where it favours this order. The model fades them out between 7 and 14 Å, and each sum is of the faded ones, though the chief couplings are given whole. In the model, parallel spins lie 85 meV per spin above this order, with the structure held.", "Cooled in UppASD, the model ends in a spiral or canted state, 1.4 meV per spin below this order. That gain is 2.8% of the cooled state's energy. In that state the Cu–Cu pairs at 3.99 Å that are opposed in this order have a mean cosine of −0.62, and the Cu–Cu pairs at 5.65 Å that are parallel in this order have a mean cosine of −0.50.", "In a classical Monte Carlo (UppASD) the cooled state orders at 139 K, against 379 K in mean field. Since that state isn't the collinear order that was calculated, neither of its temperatures is given as a value."]}, "run_times": {"this_property": ["r²SCAN single point (34 atoms, 36 k-points, spin-polarised, light settings): 58 s on 16 vCPUs (AMD EPYC).", "r²SCAN single point with exchange couplings (34 atoms, 54 k-points, spin-polarised): 13 min on 32 vCPUs (AMD EPYC).", "UppASD, classical Heisenberg Monte Carlo temperature scan with the model's ground state (6 spins and 414 couplings per cell, supercells of some thousands of spins): 37 s on 16 vCPUs (AMD EPYC).", "Together these used 7.2 vCPU-hours."]}}